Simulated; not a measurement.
{"formula": "Li3CrO4", "space_group": "Pc", "property": "band gap", "method": {"name": "HSE06, without phonons or spin–orbit coupling", "program": "dft", "known_error": "In our tests on 44 magnetic insulators of 3d metals, HSE06 missed the measured gap, mostly an edge of absorption, by 0.7 eV on average, and was usually too wide."}, "notes": ["The least direct gap is taken within one spin.", "HSE06 can hold up moments and open a false gap in a compound that is really a metal, as many with one d electron or a mixed valence are.", "Coordinates of k are in the reciprocal axes of the conventional cell.", "The remaining notes are on the crystal's structure and ground state.", "r²SCAN+U can choose the wrong magnetic order, or give one to a crystal that really has none.", "With a U, an order of the d orbitals can distort a crystal far more than it really does."], "values": {"band_gap_eV": 2.38, "gap_type": "indirect", "valence_top_at": "zone-boundary point k = (0, 0.5, 0)", "conduction_bottom_at": "zone-boundary point k = (0.5, 0.5, 0)", "least_direct_gap_eV": 2.52, "least_direct_gap_at": "zone-boundary point k = (0.5, 0, 0)", "sizes_of_the_largest_moments_within_atomic_spheres_μB": {"Cr": 0.79}}, "structure": {"cell": {"a": 4.921, "b": 5.381, "c": 7.972, "beta": 128.1}, "sites": [["Li", "2a", 0, 0.1614, 0], ["Li", "2a", 0.2536, 0.3348, 0.7513], ["Li", "2a", 0.7453, 0.3312, 0.2461], ["Cr", "2a", 0.508, 0.1704, 0.4992], ["O", "2a", 0.1706, 0.3139, 0.2735], ["O", "2a", 0.395, 0.1298, 0.9951], ["O", "2a", 0.6288, 0.3188, 0.7242], ["O", "2a", 0.8549, 0.1785, 0.5006]], "relaxed_in": "r²SCAN+U (U = 1 eV on Cr)", "starting_structure": "a calculated one from the Materials Project"}, "ground_state": {"method": "r²SCAN+U", "program": "dft", "energy_above_hull_meV_per_atom": 0, "band_gap_eV": 0.57, "magnetic_order": "ferromagnetic"}, "notes_on_the_results": {"notes": ["Both edges belong to the majority spin.", "The remaining notes are on the crystal's structure and ground state.", "The crystal's structure is within 0.1 Å of space group Pmn2_1.", "The crystal's relaxation began in space group Pmn2_1 with 16 atoms in the primitive cell, and didn't keep that symmetry."]}, "run_times": {"this_property": ["HSE06 single point with band energies (16 atoms, 54 k-points, bands at 8 k-points, spin-polarised): 73 s on 16 vCPUs (AMD EPYC)."]}}